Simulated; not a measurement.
{"formula": "Y4HfN5", "space_group": "I4", "property": "plasma frequency and Fermi velocity", "method": {"name": "r²SCAN", "program": "The DFT code and BoltzTraP2 26.3.1", "known_error": "In our tests on 28 metals, its plasma frequencies missed the measured ones by 13% in the median and were mostly too high, most of all in the magnets Fe and FeSn, at 1.7 and 2.6 times the measured."}, "notes": ["BoltzTraP2 interpolated the bands from 201 irreducible k-points. The sums over the Fermi surface are at 300 K, without spin–orbit coupling. The plasma frequency is Drude's, unscreened. All electrons are taken to have one mean free path λ, which isn't calculated. Correlations that make electrons heavier are left out."], "structure": {"cell": {"a": 7.597, "c": 4.814}, "sites": [["Y", "8c", 0.1005, 0.2993, 0], ["Hf", "2a", 0, 0, 0.5067], ["N", "2a", 0, 0, -0.0091], ["N", "8c", 0.0942, 0.2839, 0.5002]], "relaxed_in": "r²SCAN", "starting_structure": "a calculated one from the Alexandria database"}, "values": {"plasma_frequency_eV": 3.95, "rms_fermi_velocity_1e5_m_per_s": 7.72, "resistivity_times_mean_free_path_1e-16_ohm_m2": 24.7, "lowest_plasma_frequency_eV": 3.8, "highest_plasma_frequency_eV": 4.24, "resistivity_times_mean_free_path_along_best_axis_1e-16_ohm_m2": 21.5, "resistivity_times_mean_free_path_along_worst_axis_1e-16_ohm_m2": 26.6}, "ground_state": {"method": "r²SCAN", "program": "dft", "energy_above_hull_meV_per_atom": 12, "magnetic_order": "none"}, "notes_on_the_results": {"notes": ["The plasma frequency is 3.80 eV in the ab plane and 4.24 along c, with a root mean square of 3.95.", "The resistivity times λ is 26.6 × 10⁻¹⁶ Ω m² in the ab plane and 21.5 along c, with a harmonic mean of 24.7."]}, "run_times": {"this_property": ["r²SCAN single point with band energies (10 atoms, 320 k-points, bands at 94 k-points): 20 s on 4 vCPUs (AMD EPYC).", "r²SCAN single point with band energies, 2 runs (10 atoms, 320 k-points): 12 s (bands at 201 k-points) and 13 s (bands at 320 k-points) on 16 vCPUs (AMD EPYC).", "BoltzTraP2, band interpolation and Boltzmann transport, 2 runs (10 atoms, 5 bands): 9 s (94 irreducible k-points) and 9 s (201 irreducible k-points) on 4 vCPUs (AMD EPYC).", "Together these used 9.2 vCPU-minutes."]}}